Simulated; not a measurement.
{"formula": "Cu2HgGeS4", "space_group": "I-42m", "property": "point defect", "of": {"defect": "F on S's site"}, "method": {"name": "HSE06 supercell at one k-point, with the atoms held where r²SCAN left them after a search in PBEsol, and corrected for its size", "program": "VASP 6.6.1, with our DFT code for the band gap and the permittivities, and pydefect 0.10.1 for the correction", "known_error": "Twenty donors' levels were 0.13 eV from measured ones on average, but the eight deeper than 0.1 eV were 0.3 off and the worst 1.2."}, "notes": ["Charges from +1 to −3 were calculated, in a supercell of 48 atoms whose images lie 10.2 Å apart. There, at one mean-value k-point, away from Γ, VASP relaxed 18 defect structures with PBEsol, and then, with r²SCAN, the best at each charge that the defect held. A relaxation stops, often at its first step in the second functional, once it is predicted to gain under 4 meV more in the first or 8 meV in the second, and that gain is counted. One that runs out of steps may have up to 50 meV left. The size correction (after Kumagai and Oba) uses a static permittivity of 12.3 to 15.0 by axis, from our DFT code's perturbation theory with r²SCAN. That functional gives this crystal a direct gap of only 0.31 eV, so the permittivity is a rough one, from a coarse k-mesh that avoids the points of high symmetry.", "A DX centre isn't ruled out, since the search has missed that deep state of charge −1 in other such donors. Only the nearest neighbours are listed, so longer bonds may be left out.", "A shallow level's depth isn't the hybrid's own, since the model takes its mass and permittivity from the study in r²SCAN.", "The remaining notes are on the crystal's structure and ground state.", "The ground state's two gaps alone don't show whether spin–orbit coupling has inverted the bands.", "r²SCAN puts Cu's and Ag's filled d levels too high, so such a compound's gap is typically 0.6 to 1.1 eV too narrow, and can close."], "structure": {"cell": {"a": 5.507, "c": 10.492}, "sites": [["Cu", "4d", 0, 0.5, 0.25], ["Hg", "2a", 0, 0, 0], ["Ge", "2b", 0, 0, 0.5], ["S", "8i", 0.2251, 0.2251, 0.365]], "relaxed_in": "r²SCAN", "starting_structure": "a measured one from the Crystallography Open Database"}, "values": {"host_band_gap_eV": 1.08, "stable_charges": [1, 0], "transition_levels": [{"charges": "+1/0", "above_valence_band_eV": 1.08, "below_conduction_band_eV": 0.0, "kind": "shallow donor"}]}, "ground_state": {"method": "r²SCAN", "program": "our DFT code", "energy_above_hull_meV_per_atom": 0, "magnetic_order": "none"}, "notes_on_the_results": {"notes": ["VASP then ran HSE06 on three of the defect's structures and on the perfect cell, with the atoms held. Those are the states that were stable in r²SCAN or might become so, and the hybrid hasn't tested any other charge. The valence-band top is the perfect cell's highest level, moved by r²SCAN's step from its k-point to the true top, and the gap of 1.1 eV is HSE06's by our DFT code. These values leave out spin–orbit coupling, which narrows the ground state's gap by 0.03 eV.", "As the Fermi level rises through the gap, the defect's charge goes from +1 to 0. (+1/0) is shallow: no deeper state of its electron was found, and a hydrogen-like model with a calculated band mass of 0.12 free-electron masses binds it by under 0.01 eV. No negative state was found to be stable in the gap (though the crossing (+1/−1) lies only 0.08 eV inside the conduction band).", "Counting from the valence-band top, the study from r²SCAN's energies, in the same gap, has (+1/−1) at 0.93 eV.", "At a charge of +1, it has 1 Ge at 1.79 Å, where S had 1 Ge at 2.25 Å, 2 Cu at 2.30 Å and 1 Hg at 2.57 Å, and lies 0.7 Å off the site."]}, "run_times": {"this_property": ["Our DFT code, HSE06 single point with band energies (8 atoms, 5×5×5 k-mesh, bands at 2 k-points): 45 s on 16 vCPUs (AMD EPYC).", "Our DFT code, r²SCAN single point with band energies (8 atoms, 147 k-points, bands at 4 k-points): 6 s on 4 vCPUs (AMD EPYC).", "Our DFT code, r²SCAN DFPT permittivity and Born charges with their ground state (8 atoms, 75 k-points): 5.3 min on 4 vCPUs (AMD EPYC).", "Our DFT code, r²SCAN DFPT Γ-point phonons with their ground state (8 atoms, 75 k-points): 6.4 min on 16 vCPUs (AMD EPYC).", "pydefect, finite-size charge corrections, 23 runs: 2 to 3 s each on 4 vCPUs (Intel Xeon), summing to 47 s.", "Its runs, timed or not, include those on the perfect crystal, and the semilocal search for the defect's structures."]}}